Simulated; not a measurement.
{"material": "amorphous In₃₇Sn₃₆Zn₂₇ oxide", "nominal_atomic_percent": {"In": 14.54, "O": 60.71, "Sn": 14.15, "Zn": 10.61}, "how_its_cells_were_made": "The learned potential PET-MAD-S 1.6 cooled 6 melts of about 99 atoms (starting temperature 3400 to 4000 K) at 75 to 87 K/ps, with its pressure corrected to DFT's, to 45% of their starting temperature, and then to 300 K in a few ps. VASP, in r²SCAN+rVV10 without spin, then relaxed each glass's atoms and volume at 0 K. Springs kept the hot anions from pairing. So fast a quench leaves more disorder than a real glass has, and the composition may really crystallise or unmix.", "cells": 6, "density": {"method": "The volume that VASP's r²SCAN+rVV10 gave after the learned potential's quench.", "known_error": "It was 4% from the measured density (root mean square) in 45 oxide glasses and dense films.", "g_per_cm3": 6.56}, "thermal_conductivity": {"method": "Calculated by the harmonic theory of Allen and Feldman, in r²SCAN+rVV10 without spin, by our plane-wave PAW DFT code. That relaxed each cell's atoms again at its volume, to 0.003 eV/Å, and found its force constants by perturbation theory, at 500 eV and Γ. They were interpolated to 4×4×4 wavevectors, with the long-ranged forces of the Born charges. A mode's diffusivity sums its couplings to the others by the heat flux, and we gave that sum's delta function a Gaussian's standard deviation of 0.97 to 1 meV, which is four spacings of the lower half of the modes. The modes have Bose–Einstein statistics, and the structure is frozen at every temperature. Anharmonicity, the long free paths of sound waves, any electrons' heat and a film's interfaces are left out.", "known_error": "It usually reads low, and it failed its check on films. For about 55 bulk oxide glasses at room temperature, it gave a median 0.8 of the measured value, and 0.65 to 1.1 for eight in ten. About a quarter of those were measured as diffusivities, which we multiplied by our own heat capacities. For 19 oxide and nitride films the median was 0.8 too, but that range was 0.5 to 1.6, and it predicted the changes between one laboratory's films no better than assuming none. In–Zn and In–Ga–Zn oxides read 0.45 to 0.75, and no oxide of Hf or Zr could be checked. Other temperatures are nearly unchecked, and the cold values can be much lower still, as Si₃N₄'s was at 100 K.", "numerical_tests": "In tests on three to fourteen oxide cells each, other k-points, a higher cutoff or HSE06 moved the value at 300 K by under 2%. Twice the atoms moved Al₂O₃'s by 2%, and SiO₂'s by −1 ± 8%. VASP's force constants, with our own sum, agreed within 3% in two cells.", "at_300_k_w_per_m_k": 0.814, "its_standard_error_over_the_cells": 0.01, "by_cell_at_300_k_w_per_m_k": {"1": 0.858, "2": 0.838, "3": 0.805, "4": 0.798, "5": 0.802, "6": 0.787}, "thermal_diffusivity_at_300_k_mm2_per_s": 0.319, "by_temperature_w_per_m_k": {"100 K": 0.454, "150 K": 0.599, "200 K": 0.698, "250 K": 0.767, "300 K": 0.814, "400 K": 0.872, "500 K": 0.903, "600 K": 0.921}}, "minimum_thermal_conductivity": {"method": "Cahill and Pohl's formula, for comparison, with the speeds of sound from Voigt's averages of VASP's r²SCAN+rVV10 elastic constants. For those a learned potential proposed how the ions follow a strain.", "known_error": "For about 75 oxides and nitrides, the value at 300 K was a median 1.0 times the measured one, and 0.7 to 1.6 for eight in ten. Such cells' Young's moduli average about a fifth under the measured ones, so the speeds are probably a tenth low.", "longitudinal_and_transverse_speeds_km_per_s": [5.21, 2.6], "at_300_k_w_per_m_k": 0.94, "at_high_temperature_w_per_m_k": 1.1}, "thermodynamics": {"method": "Our harmonic sums over the same r²SCAN+rVV10 modes of our DFT code, at constant volume.", "known_error": "They weren't checked against measurements. They leave out anharmonicity, expansion, the glass transition and the configurational entropy.", "heat_capacity_j_per_g_k": {"100 K": 0.173, "150 K": 0.252, "200 K": 0.313, "250 K": 0.357, "300 K": 0.389, "400 K": 0.429, "500 K": 0.451, "600 K": 0.464}, "vibrational_entropy_at_300_k_j_per_k_and_mole_of_atoms": 21.5, "zero_point_energy_mev_per_atom": 62.9}, "vibrations": {"method": "Our sums over the same harmonic r²SCAN+rVV10 modes and Allen–Feldman diffusivities of our DFT code, with the cells pooled. A participation ratio is 1 where all atoms share a mode's energy equally.", "known_error": "They weren't checked against measurements. In four cells of various glasses, VASP's wavenumbers agreed within about 5 cm⁻¹ (root mean square). So small a cell describes the lowest band poorly, and overstates a localised mode's participation ratio.", "columns": ["per cent of the modes", "their mean diffusivity in mm²/s", "per cent of the conductivity at 300 K", "their mean participation ratio at Γ", "per cent of the infrared intensity at Γ, by the Born charges of every cell"], "by_wavenumber_per_cm": {"0 to 50": [1.6, 0.903, 5.8, 0.2, 0.3], "50 to 100": [9.1, 0.466, 16.7, 0.27, 1.1], "100 to 150": [12.1, 0.409, 19.3, 0.32, 2.5], "150 to 200": [10.0, 0.387, 14.6, 0.37, 4.3], "200 to 250": [9.1, 0.304, 10.1, 0.38, 5.5], "250 to 300": [7.4, 0.216, 5.5, 0.38, 7.6], "300 to 350": [6.2, 0.203, 4.1, 0.28, 10.9], "350 to 400": [6.1, 0.219, 4.1, 0.25, 14.3], "400 to 450": [6.4, 0.257, 4.7, 0.26, 16.7], "450 to 500": [6.6, 0.27, 4.7, 0.27, 11.2], "500 to 550": [6.4, 0.257, 4.0, 0.25, 8.7], "550 to 600": [6.0, 0.223, 3.0, 0.23, 5.9], "600 to 650": [5.3, 0.193, 2.0, 0.18, 4.7], "650 to 700": [4.3, 0.127, 1.0, 0.13, 3.3], "700 to 750": [2.7, 0.067, 0.3, 0.06, 2.1], "750 to 800": [0.7, 0.023, 0.0, 0.03, 0.5], "800 to 850": [0.2, 0.013, 0.0, 0.02, 0.4]}}, "dielectric_response": {"method": "Perturbation theory in r²SCAN+rVV10 by our DFT code, on a shifted 2×2×2 mesh, with the ions' part from the harmonic modes at Γ. One soft mode can dominate that part in a cell, so these are medians over every cell.", "known_error": "These weren't themselves checked against measurements. In 356 oxide cells both constants were a median 2% above those of a method in VASP, whose static constant erred by about 25% against measured oxides. That one was 1.6 to 1.8 times too high for five of nine films with much La or Zr, and only 0.4 to 0.6 of the four highest measured constants, those of Nb₂O₅, SrTa₂O₆, LaLuO₃ and a bismuth borate.", "electronic_dielectric_constant": 4.4, "static_dielectric_constant": 15.1, "mean_born_charges_e": {"In": 3.31, "O": -2.11, "Sn": 4.02, "Zn": 2.19}}, "run_times": ["r²SCAN+rVV10 relaxation, perturbation theory with a field and Allen–Feldman sums in our DFT code, 6 runs (97 to 104 atoms): 578 to 855 s each on 16 vCPUs (AMD EPYC, Intel Xeon)."]}